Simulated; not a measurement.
{"formula": "CdZnSe2", "space_group": "I-42d", "property": "point defect", "of": {"defect": "Al on Zn's site"}, "method": {"name": "r²SCAN+rVV10 supercell at one k-point, searched from several starting structures in PBEsol, corrected for its size, and set against HSE06's band edges", "program": "VASP 6.6.1, with our DFT code for the band edges and the permittivity, and pydefect 0.10.1 for the correction", "known_error": "Twenty donors' levels were 0.15 eV from measured ones on average, but the seven deeper than 0.1 eV were 0.4 off and the worst 1.4; formation energies were 0.5 eV off for Schottky and Frenkel pairs, nearly all in halides, and a like calculation of neutral oxygen vacancies was 0.8 eV off."}, "notes": ["Charges from +1 to −1 were calculated, in a supercell of 48 atoms whose images lie 11.0 Å apart. There, at one mean-value k-point, away from Γ, VASP relaxed eight defect structures with PBEsol, and then, with r²SCAN+rVV10, the best at each charge that the defect held. A relaxation stops, often at its first step in the second functional, once it is predicted to gain under 4 meV more in the first or 8 meV in the second, and that gain is counted. One that runs out of steps may have up to 50 meV left. The size correction (after Kumagai and Oba) uses a static permittivity of 9.7.", "Only the nearest neighbours are listed, so longer bonds may be left out.", "The remaining notes are on the crystal's structure and ground state.", "The gap in r²SCAN+rVV10 is typically 20 to 30% too narrow, by our tests."], "caution": "Some of these results are doubtful; see the notes after them.", "structure": {"cell": {"a": 5.895, "c": 11.604}, "sites": [["Cd", "4a", 0, 0, 0], ["Zn", "4b", 0, 0, 0.5], ["Se", "8d", 0.278, 0.25, 0.125]], "relaxed_in": "r²SCAN+rVV10", "starting_structure": "a calculated one from the Alexandria database"}, "values": {"host_band_gap_eV": 1.9, "stable_charges": [1, 0], "transition_levels": [{"charges": "+1/0", "above_valence_band_eV": 1.88, "below_conduction_band_eV": 0.02, "kind": "shallow donor"}], "formation_energy_with_fermi_level_at_valence_band_top_eV": {"+1": -1.45, "0": 0.43}, "formation_energy_with_fermi_level_in_mid_gap_eV": -0.5, "growth_for_these_energies": {"favours_the_defect": "most", "chemical_potentials_from_elements_at_0_K_eV": {"Al": -0.44, "Zn": -0.2}, "in_equilibrium_with": ["elemental Cd", "solid CdSe from the Materials Project", "solid ZnSe from the Materials Project", "solid CdAl₂Se₄ from the Materials Project"]}}, "ground_state": {"method": "r²SCAN+rVV10", "program": "our DFT code", "energy_above_hull_meV_per_atom": 4, "magnetic_order": "none"}, "notes_on_the_results": {"notes": ["Aligned by the mean electrostatic potential, HSE06's valence-band top lies 0.30 eV below r²SCAN+rVV10's, and its conduction-band bottom 0.25 eV above r²SCAN+rVV10's, whose gap is 1.35 eV with the supercell's settings. Unless it is said below, a deep level stays put while those edges move, so its depth changes by that edge's shift.", "The level (+1/0) is shallow: no deeper state of its electron was found by a search that began in PBEsol, and a hydrogen-like model with a calculated band mass of 0.12 free-electron masses binds it by roughly 0.018 eV.", "At a charge of +1, it has 4 Se at 2.42 Å, where Zn had 4 Se at 2.45 Å.", "These energies put the crystal 4 meV per atom above its competing phases of other formulas, which is within the functional's error, so it is taken as level with them, which narrows the chemical potentials' range or fixes them.", "At a charge of −1 the extra electrons spread widely from each of the search's usual starting structures that settled in PBEsol, whose conduction band lies too low. So two distorted starting structures were relaxed again at a k-point where that band lies 0.76 eV higher. The lowest structure that kept those electrons localised was relaxed in r²SCAN+rVV10 at the usual k-point, and kept them there too.", "With the Fermi level at the valence-band top, the formation energy is 4.16 eV at a charge of −1. By these runs that charge is never stable, and in a larger cell the defect may not keep it.", "With the Fermi level less than 1.45 eV above the valence-band top its energy is below zero, so it would form until it had pushed the Fermi level back."]}, "run_times": {"this_property": ["Our DFT code, r²SCAN single point, 2 runs (8 atoms): 6 s (75 k-points) and 8 s (200 k-points) on 4 vCPUs (AMD EPYC).", "Our DFT code, r²SCAN single point with band energies, 3 runs (8 atoms): from 6 s (75 k-points, bands at 3 k-points) to 10 s (5×5×5 k-mesh, bands at 4 k-points) on 4 vCPUs (AMD EPYC), summing to 26 s.", "Our DFT code, HSE06 single point (8 atoms, 75 k-points): 26 s on 16 vCPUs (AMD EPYC).", "Our DFT code, r²SCAN DFPT Γ-point phonons, permittivity and Born charges with their ground state (8 atoms, 147 k-points, further k-points of its own for the field's response): 54 s on 16 vCPUs (AMD EPYC).", "pydefect, finite-size charge corrections, 8 runs: 2 s each on 4 vCPUs (AMD EPYC), summing to 16 s.", "Its runs, timed or not, include those on the perfect crystal, and any on an element, but not those behind its hull of competing phases."]}}